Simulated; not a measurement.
{"formula": "Ba3Ti4O9", "space_group": "C2", "property": "surface energy and band edges", "of": {"face": "(2 0 -1)", "terminations": ["half a plane of O, with O at 0.23 Å beneath it as cut", "half a plane of O, with O at 0.23 Å beneath it as cut"]}, "method": {"name": "r²SCAN+U (U = 1.4 eV on Ti) on a slab", "program": "dft"}, "notes": ["The cut leaves half of one plane on each side, and a face that ends in a whole plane can have very different values.", "The cut breaks 17.8 Ba–O (2.66 to 2.87 Å) and 13.4 Ti–O (2.09 to 2.14 Å) bonds per nm², for the two new faces together.", "The slab's two sides end in the same planes, but their atoms may lie differently, so its energy and stress are their means, and any pair of numbers has one for each.", "In the slab, the orbitals that have a U started from the crystal's own filling. The free atoms were slightly shaken. The outer ions' other fillings weren't searched, and one may lie lower.", "The slab is bare and stoichiometric. A learned potential (PET-OMat) chose its cut and starting positions, from which r²SCAN+U relaxed it.", "The remaining notes are on the crystal's structure and ground state.", "r²SCAN+U can choose the wrong magnetic order, or give one to a crystal that really has none.", "A U can give moments to a compound with one d electron that really has none, as it does the metal SrVO₃, and VO₂, whose ions really pair.", "With a U, an order of the d orbitals can distort a crystal far more than it really does."], "caution": "Some of these results are doubtful; see the notes after them.", "values": {"mean_surface_energy_J_per_m2": null, "ionisation_energy_eV": null, "electron_affinity_eV": null}, "structure": {"cell": {"a": 9.868, "b": 5.655, "c": 8.401, "beta": 112.56}, "sites": [["Ba", "2a", 0, 0, 0], ["Ba", "4c", 0.0742, 0.5043, 0.731], ["Ti", "4c", 0.1588, 0.0116, 0.4824], ["Ti", "4c", 0.2198, 0.5019, 0.1551], ["O", "2a", 0, 0.5063, 0], ["O", "4c", 0.0576, 0.0009, 0.6664], ["O", "4c", 0.1999, 0.7495, 0.3267], ["O", "4c", 0.2056, 0.2644, 0.3409], ["O", "4c", 0.2495, 0.7617, 0.9952]], "relaxed_in": "r²SCAN+U (U = 1.4 eV on Ti)", "starting_structure": "a calculated one from the Open Quantum Materials Database", "slab": {"atoms": 96, "thickness_A": 14.5, "surface_cell": {"a": 5.66, "b": 15.89, "gamma": 90.0}}}, "ground_state": {"method": "r²SCAN+U", "program": "dft", "energy_above_hull_meV_per_atom": 57, "magnetic_order": "antiferromagnetic"}, "notes_on_the_results": {"notes": ["The slab, or the cell that it's set against, may not have kept the crystal's state of spins and orbitals. More than 3.5 Å below the face, neighbouring atoms move 1.0 Å against each other as the slab relaxes, so it may no longer be a piece of this crystal. So its figures are unreliable, and none is given as a value.", "The remaining notes are on the crystal's structure and ground state.", "The crystal's relaxation began in space group R-3m with 16 atoms in the primitive cell, and didn't keep that symmetry.", "The lowest calculated mixture of competing phases rests on the fitted energy of Ti, with which that metal's compounds are usually off by 0.1 eV for each of its atoms, and seldom by over 0.3. Alloys and other metal-rich compounds of Ti are left out in r²SCAN+U, and one of them might lower the mixture."], "on_the_method": {"known_error": "None applies, since it gives no value."}}, "run_times": {"this_property": ["The learned potential PET-OMat, first guess at the structure, which DFT may not use (32 atoms): 9 s on 4 vCPUs (AMD EPYC).", "The learned potential PET-OMat, screening and relaxations of candidate slabs, 6 runs: from 13 s (at most 96 atoms) to 11 min (at most 200 atoms, 7 faces) on 16 vCPUs, summing to 26 min.", "r²SCAN+U relaxation in a fixed cell, 11 runs (spin-polarised): from 2.0 min (32 atoms, 70 k-points, 6 steps) to 30 min (96 atoms, 8 k-points, cell with vacuum, 18 steps) on 16 vCPUs, summing to 1.7 h.", "r²SCAN+U single point, 17 runs (spin-polarised): from 16 s (32 atoms, 70 k-points) to 11 min (96 atoms, 20 k-points, cell with vacuum) on 16 vCPUs, summing to 52 min.", "r²SCAN+U single point (288 atoms, 6 k-points, spin-polarised, cell with vacuum): 34 min on 32 vCPUs (Intel Xeon).", "r²SCAN+U single point with band energies, 5 runs (spin-polarised): from 12 s (32 atoms, 16 k-points, bands at 1 k-point) to 8.8 min (96 atoms, 20 k-points, bands at 29 k-points, cell with vacuum) on 16 vCPUs, summing to 26 min.", "HSE06 single point with band energies (32 atoms, 16 k-points, bands at 1 k-point, spin-polarised): 2.5 min on 16 vCPUs (AMD EPYC).", "HSE06 single point, unfinished, 2 runs (64 atoms, 6 k-points, spin-polarised, cell with vacuum): 6.7 to 20 h each on 16 vCPUs (AMD EPYC).", "HSE06 single point, with its SCF unconverged, 2 runs (64 atoms, 6 k-points, spin-polarised, cell with vacuum): 12 to 21 min each on 16 vCPUs (AMD EPYC).", "Together these used 510 vCPU-hours.", "These runs were for 6 cuts of its faces together."]}}